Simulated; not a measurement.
{"formula": "Ba2NdRuO6", "space_group": "Fm-3m", "property": "magnetic ground state among collinear orders", "method": {"name": "r²SCAN", "program": "our DFT code", "known_error": "On insulators without a U in our tests, it told rightly whether a magnet has a net moment or is an antiferromagnet in 124 of 135, missed measured ordered moments by 0.4 μB on average, and gave an order to 9 of 22 that really have none. Its competing phases and elements may have used one too. Put on one zero, their energies agreed within 0.13 meV per atom in nine of ten, but about one magnetic run in fifty ended in another state."}, "notes": ["The moments are spins alone, and a site's is that within a sphere whose radius is about 0.4 of its atom's shortest bond. That holds only a third to three quarters of a 4d or 5d ion's spin.", "Nd is calculated as trivalent, with its 4f electrons held in the core, so their moment and levels are left out. Its PAW file is pslibrary's, regenerated with an added f projector that was set by agreement with VASP."], "caution": "Some of these results are doubtful; see the notes after them.", "values": {"magnetic_order_without_4f_moments": "antiferromagnetic", "kind_of_order_is_decided_in_this_method": true, "net_moment_without_4f_moments_μB_per_formula_unit": 0.0, "site_moments_without_4f_moments_μB": {"Ru": [1.59, -1.59], "O": [0.1, -0.1]}, "list_of_orders": [{"order": "the ground state's order (spins opposed in 2/3 of the Ru–Ru pairs at 6.02 Å)", "energy_meV_per_magnetic_atom": -46}, {"order": "spins opposed in half of the Ru–Ru pairs at 6.02 Å", "energy_meV_per_magnetic_atom": -37}, {"order": "parallel spins", "energy_meV_per_magnetic_atom": 0}, {"order": "no moments", "energy_meV_per_magnetic_atom": 960}]}, "structure": {"cell": {"a": 8.516}, "sites": [["Ba", "8c", 0.25, 0.25, 0.25], ["Nd", "4a", 0, 0, 0], ["Ru", "4b", 0.5, 0.5, 0.5], ["O", "24e", 0.2708, 0, 0]], "relaxed_in": "r²SCAN", "starting_structure": "a calculated one from the Materials Project"}, "ground_state": {"method": "r²SCAN", "program": "our DFT code", "energy_above_hull_meV_per_atom": 0}, "notes_on_the_results": {"notes": ["By their coarse meshes of k-points, the list's energies can be several meV off.", "Spins are opposed in 2/3 of the Ru–Ru pairs at 6.02 Å and in none at 8.52 Å. The spins form alternating (100) layers, 4.3 Å apart. With its spins parallel, the net moment is 3.00 μB per formula unit, which counts the spin outside the spheres too.", "This is the lowest state found from four collinear starts. The list's distances and energies, per Ru, are from rougher runs with fewer k-points, on the structure relaxed from parallel spins. With the full k-points, and relaxed only where that promised a gain, this state lies 46 meV per Ru below parallel spins. Relaxing this order promised next to no gain, so its structure is the one to which the parallel start relaxed. In the list, the state at +960 is a metal.", "Without a U, the gap in r²SCAN of a compound with moments on an open d shell can be several times too narrow.", "The ground state leaves out spin–orbit coupling, which is strong on Ru, and can change or remove the moments, and with them the order and any gap."]}}